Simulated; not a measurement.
{"formula": "BiIn2GaS6", "space_group": "C2/c", "property": "Bader charges", "method": {"name": "r²SCAN+rVV10, with Bader's analysis of the density", "program": "our DFT code", "known_error": "In our tests on over 100 crystals, our DFT code's and VASP's mean charges of an element differed by 0.01 e in the median, and by about 0.3 e at most, in perchlorates, where our DFT code's match a calculation with all the electrons."}, "notes": ["Sites are numbered by element in the order of the structure's list, and are given only where an element's atoms differ by 0.05 e or more.", "A Bader charge is not an oxidation state: in a salt it's usually smaller, and in an alloy it also counts how the atoms share the space.", "Our own script averages the atoms' charges, and gives any maximum of the density on a bond between two like atoms of a non-metal or metalloid to those atoms.", "The values leave out spin–orbit coupling.", "The remaining notes are on the crystal's structure and ground state.", "Without spin–orbit coupling, the gap in r²SCAN+rVV10 of a compound of Pb, Bi or Po can be far wider than the real one, as it is in PbTe and Bi₂Te₃.", "With spin–orbit coupling a gap in r²SCAN+rVV10 is usually too narrow, so it needn't be nearer the real one than the gap without."], "caution": "The crystal's structure or ground state is in some doubt; see the notes after the results.", "values": {"mean_charges_e": {"Bi": 1.42, "In": 1.4, "Ga": 1.3, "S": -0.92}, "charges_of_unlike_sites_e": {"S1": -0.94, "S2": -0.87, "S3": -0.94}, "mean_basin_volumes_Å3": {"Bi": 23.2, "In": 17.6, "Ga": 13.2, "S": 29.7}}, "structure": {"cell": {"a": 12, "b": 13.015, "c": 6.919, "beta": 112.36}, "sites": [["Bi", "4e", 0, 0.0993, 0.25], ["In", "8f", 0.1201, 0.4141, 0.1547], ["Ga", "4e", 0, 0.8226, 0.25], ["S", "8f", 0.1197, 0.4108, 0.5166], ["S", "8f", 0.1295, 0.2307, 0.0681], ["S", "8f", 0.1307, 0.0661, 0.6771]], "relaxed_in": "r²SCAN+rVV10", "starting_structure": "a calculated one from the Alexandria database"}, "ground_state": {"method": "r²SCAN+rVV10", "program": "our DFT code", "energy_above_hull_meV_per_atom": 92, "magnetic_order": "none"}, "notes_on_the_results": {"notes": ["The remaining notes are on the crystal's structure and ground state.", "The crystal lies 92 meV per atom above another structure of this formula, one from the Materials Project in space group P2_1/m."]}, "run_times": {"this_property": ["Our DFT code, r²SCAN+rVV10 single point with Bader charges (20 atoms, 72 k-points): 19 s on 16 vCPUs (AMD EPYC)."]}}